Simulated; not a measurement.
{"formula": "KHICl", "space_group": "Pm", "property": "relaxed structure and formation energy", "method": {"name": "r²SCAN+rVV10", "program": "dft", "known_error": "On layered crystals in our tests, it missed measured formation enthalpies by 0.08 eV per atom and volumes by 1.9% on average. Its competing phases and elements may have used any of our builds. Put on one zero, their energies agreed within 0.13 meV per atom in nine of ten, but about one magnetic run in fifty ended in another state."}, "notes": ["A learned potential took the relaxation's first steps, and DFT finished it. No distortion of lower symmetry was looked for, except any that an order of spins or orbitals brings, so the crystal may be unstable against one.", "The values with spin–orbit coupling rest on a further run, with no atom moved. All the others leave it out.", "The hull is built from a list of measured and predicted phases of these elements, in the same method. Most of those were relaxed by a learned potential and then loosely by DFT, which in a few left the potential's cell as it was.", "The formation energy leaves out zero-point energy, which matters with so much hydrogen.", "The formation energy is relative to bcc K, H₂ molecules, solid I₂ and Cl₂ molecules.", "Our list of phases has no other structure of this formula, so none was compared.", "The gap of a halide in r²SCAN+rVV10 is typically 25 to 35% too narrow, by our tests.", "With spin–orbit coupling a gap in r²SCAN+rVV10 is usually too narrow, so it needn't be nearer the real one than the gap without."], "structure": {"cell": {"a": 4.782, "b": 4.591, "c": 6.5, "beta": 99.71}, "sites": [["K", "1a", 0, 0, 0], ["H", "1b", 0.1542, 0.5, 0.5172], ["I", "1b", 0.4577, 0.5, 0.8286], ["Cl", "1b", 0.9532, 0.5, 0.3441]], "relaxed_in": "r²SCAN+rVV10", "before_relaxation": {"source": "a calculated one from the Alexandria database", "space_group": "Pm", "cell": {"a": 4.999, "b": 4.664, "c": 6.828, "beta": 102.72}, "sites": [["K", "1a", 0, 0, 0], ["H", "1b", 0.1734, 0.5, 0.5258], ["I", "1b", 0.4489, 0.5, 0.8441], ["Cl", "1b", 0.9829, 0.5, 0.35]]}}, "values": {"formation_energy_eV_per_atom": -1.119, "energy_above_hull_meV_per_atom": 57, "cohesive_energy_eV_per_atom": 2.63, "band_gap_eV": 4.44, "gap_is_direct": true, "least_direct_gap_eV": 4.44, "density_g_per_cm3": 2.39, "volume_Å3_per_atom": 35.16, "magnetic_order": "none", "formation_energy_with_spin_orbit_eV_per_atom": -1.112, "band_gap_with_spin_orbit_eV": 4.2, "least_direct_gap_with_spin_orbit_eV": 4.2, "dimensions_of_bonding": 2, "is_polar": true, "nearest_neighbours_Å": {"H–Cl": 1.35, "H–I": 2.28, "K–Cl": 3.24}, "neighbours": {"K": "2 Cl at 3.24 Å and 4 I (2 at 3.48 and 2 at 3.50 Å) [KCl₂I₄ trigonal prism]", "H": "1 Cl at 1.35 Å, facing 1 I at 2.28 Å (Cl–H···I 174°)", "I": "1 H at 2.28 Å (bonded to another atom) and 4 K (2 at 3.48 and 2 at 3.50 Å)", "Cl": "1 H at 1.35 Å and 2 K at 3.24 Å (K–Cl–K 90°)"}, "lowest_mixture_of_other_formulas": [{"formula": "KHCl2", "space_group": "I4/mcm", "share_of_atoms": 0.5, "formation_energy_eV_per_atom": -1.495, "structure_is_by_analogy": true}, {"formula": "KI3", "space_group": "Pnma", "share_of_atoms": 0.25, "formation_energy_eV_per_atom": -0.867, "structure_is_by_analogy": true}, {"formula": "H2", "space_group": "I4/mmm", "share_of_atoms": 0.125, "formation_energy_eV_per_atom": -0.004, "structure_is_from": "the Materials Project"}, {"formula": "KI", "space_group": "Fm-3m", "share_of_atoms": 0.125, "formation_energy_eV_per_atom": -1.693, "structure_is_from": "the Materials Project"}], "energy_above_that_mixture_meV_per_atom": 57}, "notes_on_the_results": {"notes": ["The strongest bonds, judged by their lengths, form layers, and the shortest contact between those is H–I at 2.28 Å. Between atoms other than H it is I–Cl at 3.63 Å.", "No moments survive from a start with parallel spins.", "The band gap is direct, at Γ."]}, "run_times": {"relaxation_and_ground_state": ["The learned potential PET-MAD, first guess at the structure, which DFT may not use (4 atoms): 11 s on 4 vCPUs (AMD EPYC).", "r²SCAN+rVV10 single point, 2 runs (4 atoms): 3 s (48 k-points) and 11 s (60 k-points, spin-polarised) on 4 vCPUs.", "r²SCAN+rVV10 relaxation (4 atoms, 60 k-points, 8 steps): 19 s on 4 vCPUs (Intel Xeon).", "r²SCAN+rVV10 relaxation (4 atoms, 280 k-points, 2 steps): 9 s on 16 vCPUs (Intel Xeon).", "r²SCAN+rVV10 single point with band energies, 2 runs (4 atoms, 60 k-points): 6 s (bands at 160 k-points) and 7 s (bands at 5 k-points) on 4 vCPUs.", "r²SCAN+rVV10+SOC single point with band energies (4 atoms, 48 k-points, bands at 12 k-points): 6 s on 4 vCPUs (AMD EPYC).", "r²SCAN+rVV10+SOC single point with band energies (4 atoms, 48 k-points, with a search for the band edges over many further k-points): 7 s on 16 vCPUs (Intel Xeon).", "Together these used 8.5 vCPU-minutes."]}}